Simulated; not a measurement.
{"formula": "CsBH4", "space_group": "P4_2/nmc", "property": "effective masses", "method": {"name": "r²SCAN without spin–orbit coupling or phonons, as the bare bands' conductivity masses, averaged over each edge's carriers at 300 K", "program": "The DFT code and BoltzTraP2 26.3.1", "known_error": "We have no test on bands as narrow as its holes', whose masses depend strongly on the functional, and whose real carriers often hop as small polarons, while in our tests the electrons' masses of 12 semiconductors were 8% off HSE06's."}, "notes": ["A carrier's mass is the harmonic mean over directions.", "The distance to the next band is the least at one k-point, among the states within 0.1 eV of the edge.", "Spin–orbit coupling splits a degenerate valence top, and can make the holes' density-of-states mass lighter.", "Coordinates of k are in the reciprocal axes of the conventional cell.", "The remaining notes are on the crystal's structure and ground state.", "The gap in r²SCAN is typically 20 to 30% too narrow, by our tests."], "values": {"electron_mass_mₑ": 0.66, "electron_masses_by_direction_mₑ": {"in the ab plane": 0.64, "along c": 0.7}, "electron_density_of_states_mass_mₑ": 1.8, "effective_density_of_conduction_states_at_300_K_per_cm3": 6.3e+19, "conduction_bottom_at": "M", "distance_to_the_next_conduction_band_eV": 0.0, "hole_mass_mₑ": 3.7, "hole_masses_by_direction_mₑ": {"in the ab plane": 3.2, "along c": 5.2}, "hole_density_of_states_mass_mₑ": 15, "effective_density_of_valence_states_at_300_K_per_cm3": 1.4e+21, "valence_top_at": "near k = (0, 0, 0.17)", "distance_to_the_next_valence_band_eV": 0.0}, "structure": {"origin_choice": 2, "cell": {"a": 5.187, "c": 7.329}, "sites": [["Cs", "2a", 0.75, 0.25, 0.75], ["B", "2b", 0.75, 0.25, 0.25], ["H", "8g", 0.25, 0.5569, 0.6534]], "relaxed_in": "r²SCAN", "starting_structure": "a calculated one from the Open Quantum Materials Database"}, "ground_state": {"method": "r²SCAN", "program": "dft", "energy_above_hull_meV_per_atom": 0, "magnetic_order": "none"}, "notes_on_the_results": {"notes": ["The conduction band comes within 0.02 eV of its bottom at a point near k = (0, 0, 0.17) too.", "Two bands meet at the conduction bottom, to within 5 meV.", "Two bands meet at the valence top, to within 5 meV."]}, "run_times": {"this_property": ["r²SCAN single point with band energies, 2 runs (12 atoms, 54 k-points): 5 s (bands at 1 k-point) and 9 s (bands at 39 k-points) on 4 vCPUs (Intel Xeon).", "r²SCAN single point with band energies, 5 runs (12 atoms, 54 k-points): from 4 s (bands at 107 k-points) to 14 s (bands at 320 k-points) on 16 vCPUs (Intel Xeon), summing to 39 s.", "BoltzTraP2, band interpolation and Boltzmann transport (12 atoms, 8 bands, 555 irreducible k-points): 22 s on 4 vCPUs (AMD EPYC).", "Together these used 13 vCPU-minutes."]}}